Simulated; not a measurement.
{"formula": "Ba2AmOsO6", "space_group": "Fm-3m", "property": "relaxed structure and formation energy", "method": {"name": "r²SCAN", "program": "dft", "known_error": "On compounds of Pa to Cm in our tests, with or without rVV10, it missed over 50 measured formation enthalpies by 0.07 to 0.08 eV per atom and 147 volumes by 2.2% on average."}, "notes": ["DFT took every step of the relaxation. No distortion of lower symmetry was looked for, except any that an order of spins or orbitals brings, so the crystal may be unstable against one.", "The values with spin–orbit coupling rest on a further run, with no atom moved and the spins started along c. All the others leave it out. With Pa to Cm we haven't tested the coupling's effect on the formation energy against measurement, and it can differ much between functionals and between programs.", "The hull is built from a list of measured and predicted phases of these elements, in the same method. Most of those were relaxed by a learned potential and then loosely by DFT, which in a few left the potential's cell as it was.", "In our tests the cohesive energies of 22 transition metals missed by 0.4 eV per atom on average, and a compound carries its elements' errors in proportion.", "In our tests the cohesive energies of Th to Cm missed by up to 1 eV per atom.", "The density takes Am's mass number as 243.", "Our list of phases has no other structure of this formula, so none was compared.", "Nearly all the compounds of Am from which the hull is built are copies of like elements' compounds, so a missing competing phase is likelier than usual.", "A partly filled 5f shell has several states in r²SCAN, and a calculation can end in one that is up to 0.1 eV per atom above the lowest, with another gap and another ranking of the magnetic orders. In our tests against measurement, r²SCAN bound trivalent americium too weakly, by about 0.8 eV for each Am atom, and tetravalent by 0.4. So it can make americium divalent where it really isn't.", "The moments on americium are the spins alone, without the orbital moment. In trivalent americium, the usual kind, the orbital moment cancels the spin, so americium may really have no moment.", "Americium has no stable isotope, so this crystal is radioactive.", "Without a U, r²SCAN can turn an insulating oxide or halide with moments into a metal.", "The magnetic orders were compared without spin–orbit coupling, which is strong on Os, and can change which is lowest.", "r²SCAN can give a metal moments that are too large, or that the real one lacks, and can choose the wrong order."], "caution": "Some of these results are doubtful; see the notes after them.", "structure": {"cell": {"a": 8.467}, "sites": [["Ba", "8c", 0.25, 0.25, 0.25], ["Am", "4a", 0, 0, 0], ["Os", "4b", 0.5, 0.5, 0.5], ["O", "24e", 0.267, 0, 0]], "relaxed_in": "r²SCAN", "before_relaxation": {"source": "a guess, made by putting other elements into another crystal's structure, with its cell estimated from like compounds, by learned potentials and a fit to DFT's volumes", "space_group": "Fm-3m", "cell": {"a": 8.452}, "sites": [["Ba", "8c", 0.25, 0.25, 0.25], ["Am", "4a", 0, 0, 0], ["Os", "4b", 0.5, 0.5, 0.5], ["O", "24e", 0.2678, 0, 0]]}}, "values": {"formation_energy_eV_per_atom": -2.575, "energy_above_hull_meV_per_atom": 0, "cohesive_energy_eV_per_atom": 5.73, "band_gap_eV": 0.0, "states_at_fermi_level_per_eV_per_atom": 0.08, "unenhanced_sommerfeld_coefficient_mJ_per_K2_per_mol_of_atoms": 0.19, "density_g_per_cm3": 8.8, "volume_Å3_per_atom": 15.18, "magnetic_order": "ferrimagnetic", "kind_of_order_is_decided_in_this_method": true, "net_moment_μB_per_formula_unit": 3.0, "formation_energy_with_spin_orbit_eV_per_atom": -2.607, "band_gap_with_spin_orbit_eV": 0.0, "states_at_fermi_level_with_spin_orbit_per_eV_per_atom": 0.12, "dimensions_of_bonding": 3, "is_polar": false, "nearest_neighbours_Å": {"Os–O": 1.97, "Am–O": 2.26, "Ba–O": 3.0}, "neighbours": {"Ba": "12 O at 3.00 Å [BaO₁₂ cuboctahedron]", "Am": "6 O at 2.26 Å [AmO₆ octahedron]", "Os": "6 O at 1.97 Å [OsO₆ octahedron]", "O": "1 Os at 1.97 Å, 1 Am at 2.26 Å and 4 Ba at 3.00 Å"}, "shortest_distances_of_other_pairs_Å": {"Ba–Am": 3.67, "Ba–Os": 3.67}, "lowest_mixture_of_other_formulas": [{"formula": "Ba2OsO5", "space_group": "Pnma", "share_of_atoms": 0.552, "formation_energy_eV_per_atom": -2.258, "structure_is_by_analogy": true}, {"formula": "BaAmO3", "space_group": "R-3c", "share_of_atoms": 0.31, "formation_energy_eV_per_atom": -3.08, "structure_is_by_analogy": true}, {"formula": "Am11O20", "space_group": "P-1", "share_of_atoms": 0.107, "formation_energy_eV_per_atom": -3.176, "structure_is_by_analogy": true}, {"formula": "Os", "share_of_atoms": 0.031}], "energy_above_that_mixture_meV_per_atom": -34}, "notes_on_the_results": {"notes": ["The states at the Fermi level are averaged over about 0.1 eV. Its bands overlap so little that this average may be what gives it most of them, so they and the Sommerfeld coefficient are only rough.", "Through its 12 O, Ba shares faces with 6 Ba, 4 Am and 4 Os, and corners with 12 Ba. Through its 6 O, Am shares faces with 8 Ba, and corners with 6 Os. Through its 6 O, Os shares faces with 8 Ba, and corners with 6 Am.", "The formation energy is relative to bcc Ba, distorted double hcp Am (antiferromagnetic in r²SCAN, unlike the real metal), hcp Os and O₂ molecules.", "The relaxed crystal is itself among the listed phases, one built by analogy with a form of Ba₂SmOsO₆.", "A distortion to a lower symmetry strains the crystal by up to 1.1% and shifts atoms by up to 0.02 Å, which is averaged out in the structure that is given. Before that averaging, Am has 6 O (2 at 2.22 and 4 at 2.28 Å).", "It has no gap, as the valence and conduction bands overlap, by at least 0.06 eV. r²SCAN puts the filled 5f levels of americium too high and the empty ones too low, which can close a gap, and then makes its magnetic order unreliable.", "With spin–orbit coupling it has no gap, as the valence and conduction bands, of both spins together, overlap by at least 0.02 eV. Without it there is none, as they overlap by at least 0.06 eV. The two overlaps come from different k-points, so a change in them needn't all be the coupling's."]}, "run_times": {"relaxation_and_ground_state": ["r²SCAN single point, 23 runs (spin-polarised): from 16 s (10 atoms, 4×4×4 k-mesh) to 93 s (20 atoms, 64 k-points, light settings) on 4 vCPUs (Intel Xeon), summing to 16 min.", "r²SCAN single point (40 atoms, 32 k-points, spin-polarised, light settings): 38 s on 16 vCPUs (Intel Xeon).", "r²SCAN relaxation, 8 runs (spin-polarised): from 35 s (10 atoms, 7×7×7 k-mesh, 5 steps) to 5.4 min (20 atoms, 144 k-points, 9 steps) on 16 vCPUs, summing to 16 min.", "r²SCAN single point with band energies, 5 runs (10 atoms, 600 k-points, spin-polarised): from 31 s (bands at 25 k-points) to 73 s (bands at 424 k-points) on 16 vCPUs (Intel Xeon), summing to 3.5 min.", "r²SCAN single point with density of states (10 atoms, 5×5×5 k-mesh, 10×10×10 k-mesh for the density of states, spin-polarised): 19 s on 16 vCPUs (Intel Xeon).", "r²SCAN+SOC single point with density of states (10 atoms, 5×5×5 k-mesh, 10×10×10 k-mesh for the density of states): 2.2 min on 16 vCPUs (Intel Xeon).", "r²SCAN+SOC single point with band energies (10 atoms, 5×5×5 k-mesh, bands at 14 k-points): 70 s on 16 vCPUs (Intel Xeon).", "Together these used 7.4 vCPU-hours."]}}